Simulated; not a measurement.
{"formula": "NiPSe3", "space_group": "R-3", "property": "altermagnetism and spin splitting", "method": {"name": "r²SCAN+rVV10", "program": "dft", "known_error": "Its classing of a given order agreed with a second analysis for all 137 antiferromagnets in our tests, so it is as sure as the calculated order and structure."}, "notes": ["The remaining notes are on the crystal's structure and ground state.", "Without a U, the gap in r²SCAN+rVV10 of a compound with moments on an open d shell can be several times too narrow.", "r²SCAN+rVV10 can choose the wrong magnetic order, or give one to a crystal that really has none."], "caution": "The crystal's structure or ground state is in some doubt; see the notes after the results.", "structure": {"cell": {"a": 6.137, "c": 19.688}, "sites": [["Ni", "6c", 0, 0, 0.1666], ["P", "6c", 0, 0, 0.4443], ["Se", "18f", 0.0002, 0.3502, 0.4194]], "relaxed_in": "r²SCAN+rVV10", "starting_structure": "a calculated one from the Alexandria database"}, "values": {"is_altermagnet": false, "largest_spin_moment_within_a_sphere_μB": 1.32}, "ground_state": {"method": "r²SCAN+rVV10", "program": "dft", "energy_above_hull_meV_per_atom": 0, "magnetic_order": "antiferromagnetic"}, "notes_on_the_results": {"notes": ["In the calculated order, spins are opposed in 1/3 of the Ni–Ni pairs at 3.54 Å. The real crystal's pattern can be another.", "It isn't an altermagnet, since a translation takes one spin's atoms to the other's, which makes the two spins' bands the same at every k-point. None of the orders that were searched is one.", "The remaining notes are on the crystal's structure and ground state.", "In its magnetic order, a distortion strains the crystal by up to 0.2%, which is averaged out in the structure that is given."]}}